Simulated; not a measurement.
{"formula": "Sb2S3", "space_group": "C2/m", "property": "point defect", "of": {"defect": "S on Sb's site", "site": ["Sb", "4i", 0.0068, 0, 0.2928]}, "method": {"name": "HSE06 supercell at one k-point, with the atoms held where r²SCAN+rVV10 left them after a search in PBEsol, and corrected for its size", "program": "VASP 6.6.1, with our DFT code for the band gap and the permittivities, and pydefect 0.10.1 for the correction", "known_error": "This sort of defect wasn't checked systematically, but donors' levels deeper than 0.1 eV were 0.3 eV from measured ones on average, and anion vacancies' 0.5 eV."}, "notes": ["Charges from +1 to −1 were calculated, in a supercell of 50 atoms whose images lie 9.5 Å apart. There, at one mean-value k-point, away from Γ, VASP relaxed 13 defect structures with PBEsol, and then, with r²SCAN+rVV10, the best at each charge that the defect held. A relaxation stops, often at its first step in the second functional, once it is predicted to gain under 4 meV more in the first or 8 meV in the second, and that gain is counted. One that runs out of steps may have up to 50 meV left. The size correction (after Kumagai and Oba) uses a static permittivity of 7 to 92 by axis. Of two sites it is on the one that is lowest at a charge of +1, by 0.28 eV in PBEsol. Its other charges were started only there, and on another site its levels may differ.", "Only the nearest neighbours are listed, so longer bonds may be left out.", "The remaining notes are on the crystal's structure and ground state.", "The gap in r²SCAN+rVV10 is typically 20 to 30% too narrow, by our tests."], "caution": "The crystal's structure or ground state is in some doubt; see the notes after the results.", "structure": {"cell": {"a": 14.374, "b": 3.793, "c": 9.482, "beta": 97.82}, "sites": [["Sb", "4i", 0.0068, 0, 0.2928], ["Sb", "4i", 0.2461, 0, 0.6832], ["S", "4i", 0.1509, 0, 0.1715], ["S", "4i", 0.3533, 0, 0.5034], ["S", "4i", 0.4301, 0, 0.1468]], "relaxed_in": "r²SCAN+rVV10", "starting_structure": "a guess, made by putting other elements into another crystal's structure, and relaxing or resizing it with learned potentials"}, "values": {"host_band_gap_eV": 1.76, "stable_charges": [1, -1], "transition_levels": [{"charges": "+1/-1", "above_valence_band_eV": 0.66, "below_conduction_band_eV": 1.11}]}, "ground_state": {"method": "r²SCAN+rVV10", "program": "our DFT code", "energy_above_hull_meV_per_atom": 41, "magnetic_order": "none"}, "notes_on_the_results": {"notes": ["VASP then ran HSE06 on four of the defect's structures and on the perfect cell, with the atoms held. Those are the states that were stable in r²SCAN or might become so, and the hybrid hasn't tested any other charge. The valence-band top is the perfect cell's highest level, moved by r²SCAN's step from its k-point to the true top, and the gap of 1.8 eV is HSE06's by our DFT code. These values leave out spin–orbit coupling, which narrows the ground state's gap by 0.04 eV.", "As the Fermi level rises through the gap, the defect's charge goes from +1 to −1. (+1/−1) lies 0.66 eV above the valence-band top and 1.11 eV below the conduction-band bottom. It takes more than one electron at once (negative U), and there the charge 0 lies 0.17 eV higher.", "Counting from the valence-band top, the study from r²SCAN+rVV10's energies, in the same gap, has (+1/−1) at 0.65 eV.", "At a charge of +1, it has 3 S at 2.05 to 2.13 Å, where Sb had 3 S at 2.51 Å, and lies 0.4 Å off the site. At a charge of −1, it has 2 S at 2.05 to 2.07 Å, where Sb had 3 S at 2.51 Å (of which 1 S is now 3.41 Å away), and lies 0.7 Å off the site, and one S atom has moved 0.9 Å away from the defect's site.", "The remaining notes are on the crystal's structure and ground state.", "Started from a learned potential's guess instead, DFT relaxes the crystal into another form, with space group C2/m and 24.91 Å³ per atom, which is 13 meV per atom lower.", "The crystal lies 41 meV per atom above another structure of this formula, one from the Materials Project in space group Pnma."]}, "run_times": {"this_property": ["Our DFT code, r²SCAN single point, 2 runs (10 atoms): 8 s (40 k-points) and 14 s (144 k-points) on 4 vCPUs (AMD EPYC).", "Our DFT code, r²SCAN single point with band energies (10 atoms, 40 k-points, bands at 98 k-points): 8 s on 16 vCPUs (AMD EPYC).", "Our DFT code, r²SCAN single point with band energies, 4 runs (10 atoms): from 8 s (40 k-points, bands at 10 k-points) to 21 s (80 k-points, bands at 4 k-points) on 4 vCPUs (AMD EPYC), summing to 55 s.", "Our DFT code, HSE06 single point with band energies (10 atoms, 60 k-points, bands at 6 k-points): 2.8 min on 16 vCPUs (AMD EPYC).", "Our DFT code, r²SCAN DFPT Γ-point phonons, permittivity and Born charges with their ground state (10 atoms, 108 k-points, further k-points of its own for the field's response): 50 s on 16 vCPUs (AMD EPYC).", "Our DFT code, r²SCAN DFPT Γ-point phonons with their ground state (10 atoms, 432 k-points): 79 s on 16 vCPUs (AMD EPYC).", "pydefect, finite-size charge corrections, 17 runs: 2 to 4 s each on 4 vCPUs (AMD EPYC), summing to 55 s.", "Its runs, timed or not, include those on the perfect crystal, and the semilocal search for the defect's structures."]}}